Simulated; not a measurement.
{"formula": "Sr6Sn2NS", "space_group": "Fm-3m", "property": "plasma frequency and Fermi velocity", "method": {"name": "r²SCAN+rVV10", "program": "The DFT code and BoltzTraP2 26.3.1", "known_error": "In our tests on 28 metals, its plasma frequencies missed the measured ones by 13% in the median and were mostly too high, most of all in the magnets Fe and FeSn, at 1.7 and 2.6 times the measured."}, "notes": ["BoltzTraP2 interpolated the bands from 72 irreducible k-points. The sums over the Fermi surface are at 300 K, without spin–orbit coupling. The plasma frequency is Drude's, unscreened. All electrons are taken to have one mean free path λ, which isn't calculated. Correlations that make electrons heavier are left out."], "structure": {"cell": {"a": 10.804}, "sites": [["Sr", "24e", 0.2359, 0, 0], ["Sn", "8c", 0.25, 0.25, 0.25], ["N", "4a", 0, 0, 0], ["S", "4b", 0.5, 0.5, 0.5]], "relaxed_in": "r²SCAN+rVV10", "starting_structure": "a calculated one from the Alexandria database"}, "values": {"plasma_frequency_eV": 2.26, "rms_fermi_velocity_1e5_m_per_s": 3.16, "resistivity_times_mean_free_path_1e-16_ohm_m2": 36.4}, "ground_state": {"method": "r²SCAN+rVV10", "program": "dft", "energy_above_hull_meV_per_atom": 45, "magnetic_order": "none"}, "notes_on_the_results": {"notes": ["On their own k-mesh, these sums have 0.62 states per eV and atom at the Fermi level."]}, "run_times": {"this_property": ["r²SCAN+rVV10 single point with band energies, 2 runs (10 atoms, 5×5×5 k-mesh): 12 s (bands at 16 k-points) and 16 s (bands at 35 k-points) on 4 vCPUs (AMD EPYC).", "r²SCAN+rVV10 single point with band energies, 3 runs (10 atoms, 5×5×5 k-mesh): from 5 s (bands at 72 k-points) to 16 s (bands at 320 k-points) on 16 vCPUs (AMD EPYC), summing to 35 s.", "BoltzTraP2, band interpolation and Boltzmann transport, 3 runs (10 atoms, 4 bands): from 3 s (16 irreducible k-points) to 3 s (72 irreducible k-points) on 4 vCPUs (Intel Xeon), summing to 9 s.", "Together these used 12 vCPU-minutes."]}}